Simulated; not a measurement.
{"fragment": "ZnF", "formula": "ZnF", "face": "Ru(0001)", "about": "Part of a network of reactions for the thermal atomic layer deposition of Ru on itself. The slab was cut from the crystal at rev-vdW-DF2's lattice (a = 2.711, c = 4.276 Å), and is 6.4 Å thick, with its lowest 50% of atoms held. In rev-vdW-DF2's tests of this slab with Cl, CO and an adatom, a finer k-mesh than the energies' moved an energy of adsorption by up to 0.01 eV (0.5%), a wider cell (where the site was the same) by 0.01 eV (0.6%), and more held layers by 0.07 eV (3.3%), where the percentages are of those energies' mean size.", "method": "Plane-wave PAW DFT. rev-vdW-DF2 made the structures and vibrations, from starts that learned potentials proposed, and r²SCAN+rVV10, optB88-vdW and RPBE are single points on those structures. optB88-vdW is close kin to rev-vdW-DF2, so their agreement shows little, and RPBE has no dispersion, so it binds large fragments too weakly. A star marks what is adsorbed. Each fragment is alone in its cell on a clean face, where a film that grows is crowded and rough. Energies are electronic, with no zero-point energy unless they say so. The slab is Ru64, with its lowest 32 atoms held, in a cell of 1.02 nm² by 22.5 Å, with a dipole correction. Its k-mesh is 2×2 shifted for structures and 3×3 shifted for energies, which are extrapolated from a Gaussian smearing of 0.2 eV. Each energy had a search for lower electronic states. rev-vdW-DF2's also tested for a magnet, and the other methods have spin only where it found one. Free molecules and solids were relaxed in rev-vdW-DF2 too, in cells and meshes of their own, and each method has one cutoff for them and the slab. Atoms count as bonded within 1.22 times the sum of their covalent radii plus 0.1 Å, and hollows of different stacking aren't told apart. Wavenumbers are with the slab held still, so by the reduced mass the stretch of a bond to one of its atoms is too low, by up to about half where that atom is much the lighter.", "search": "The learned potential PET-MAD relaxed 40 starts, which were made by docking it at random sites. It then tried 16 changes to the lowest. Another learned potential relaxed 48 more starts. DFT relaxed 4 of the proposed structures.", "known_errors": ["Against 9 binding energies of H, O and small molecules on Ru, Rh and Ir, derived from measurements, the mean absolute error was 0.33 eV (29% of the mean size) in rev-vdW-DF2, 0.49 (43%) in r²SCAN+rVV10, 0.33 (29%) in optB88-vdW and 0.29 (25%) in RPBE. In rev-vdW-DF2, all of them were too strong. RPBE's error is mostly that of NH₃ and two alkanes, which it binds too weakly or not at all. In rev-vdW-DF2, 7 differences between them of over 0.2 eV (0.61 on average) were 25% off, and 100% had the right sign. So rev-vdW-DF2 missed our pass mark (0.2 eV and 25%, with differences under 50% off and 85% right in sign). Trends between faces are barely tested. No measured case had a halogen, a precursor or a large ligand, or was on Mo or a compound.", "In all 26 whole reactions that were checked against tabulated enthalpies (of metal halides, carbonyls and RuO₄), all four methods put the way from the gaseous precursor to the film too far uphill, by a mean 1.6 to 1.9 eV a molecule (47% to 57% of the mean size). Their spread doesn't show this error, and how it's shared among the steps is unknown.", "A random 75 early fragments were searched again, about three times as hard and from another seed. In rev-vdW-DF2 that found a state over 0.1 eV lower (3% of a mean formation energy) in 6 of them, by at most 0.8 eV. The larger ones among them had had about 50 to 65 starts on PET-MAD, where later ones have 112."], "first_starts_that_became_something_else_on_PET-MAD": {"Zn* + F*": 1}, "formation_energy_eV": {"reaction": "Zn(solid) + HF(g) → ZnF* + 0.5 H2(g)", "rev-vdW-DF2": -1.04, "r²SCAN+rVV10": -1.05, "optB88-vdW": -1.11, "RPBE": -0.97, "range": "0.14 eV, 13% of their mean size (0.07 eV without RPBE)", "signs": "agree"}, "in_rev-vdW-DF2": {"bonded": "Zn to 3 Ru", "bonds_to_the_slab_Å": {"Zn1–Ru(s)": [2.66, 2.67, 2.67]}, "own_bonds_Å": {"Zn1–F2": 1.77}, "bader_charge_e": -0.02, "bader_charges_e": {"Zn1": 0.66, "F2": -0.68}, "work_function_eV": {"clean": 5.3, "with_it": 6.28}, "d_band_centre_of_the_bonded_atoms_when_clean_eV": -1.46, "largest_move_of_a_slab_atom_Å": 0.01, "wavenumbers_cm-1": "45 46 64 64 145 618", "poses_and_their_eV_above_it_on_the_structures_mesh": [["Zn to 3 Ru", 0.0], ["Zn to 3 Ru; F to 1 Ru", 0.11]], "structure_Å": "Zn1 0.00 0.00 2.16; F2 0.01 -0.01 3.93; Ru(s) 1.37 0.79 0.00; Ru(s) 0.00 -1.58 0.00; Ru(s) -1.36 0.79 0.01"}, "run_times": ["a search for a fragment's poses with the learned potential PET-MAD (66 atoms): 89 s on 16 vCPUs (AMD EPYC).", "relaxations with a learned potential, and not DFT (66 atoms): 5 s on one shared H100.", "rev-vdW-DF2 relaxation of a slab, 5 runs (64 to 66 atoms): 29 to 155 s each on 16 vCPUs (AMD EPYC, Intel Xeon).", "rev-vdW-DF2 single point on a slab, with a search for lower electronic states, 3 runs (64 to 66 atoms): 16 to 310 s each on 16 vCPUs (AMD EPYC).", "r²SCAN+rVV10 single point on a slab, with a search for lower electronic states, 2 runs (64 to 66 atoms): 130 to 132 s each on 16 vCPUs (AMD EPYC).", "optB88-vdW single point on a slab, with a search for lower electronic states, 2 runs (64 to 66 atoms): 32 to 49 s each on 16 vCPUs (AMD EPYC).", "RPBE single point on a slab, with a search for lower electronic states, 2 runs (64 to 66 atoms): 24 to 47 s each on 16 vCPUs (AMD EPYC, Intel Xeon).", "rev-vdW-DF2 force constants of an adsorbate by finite differences in the DFT code (66 atoms): 151 s on 16 vCPUs (AMD EPYC)."]}